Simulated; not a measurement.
{"formula": "PrPt3B", "space_group": "P4mm", "property": "relaxed structure and formation energy", "method": {"name": "r²SCAN", "program": "our DFT code", "known_error": "On compounds of trivalent lanthanides with 4f in the core in our tests, it missed measured volumes by 1.5% and five formation enthalpies by 0.1 eV per atom on average. Its competing phases and elements may have used one too. Put on one zero, their energies agreed within 0.13 meV per atom in nine of ten, but about one magnetic run in fifty ended in another state."}, "notes": ["A learned potential took the relaxation's first steps, and DFT finished it. No distortion of lower symmetry was looked for, except any that an order of spins or orbitals brings, so the crystal may be unstable against one.", "The values with spin–orbit coupling rest on a further run, with no atom moved. All the others leave it out. In our tests on six compounds, our DFT code and VASP differed by 0.01 eV per atom on average in the coupling's effect on the formation energy. The coupling's change in the states at the Fermi level is from a coarse mesh of k-points, which in our tests left it up to 0.06 per eV per atom off.", "The hull is built from a list of measured and predicted phases of these elements, in the same method. Most of those were relaxed by a learned potential and then loosely by DFT, which in a few left the potential's cell as it was.", "The states at the Fermi level are averaged over about 0.1 eV.", "A label such as Pt1 counts that element's sites, in the structure's order.", "The formation energy is relative to double hcp Pr, fcc Pt and α-rhombohedral B.", "Our list of phases has no other structure of this formula, so none was compared.", "Pr is calculated as trivalent, with its 4f electrons held in the core, so their moment and levels are left out. Its PAW file is pslibrary's, regenerated with an added f projector that was set by agreement with VASP.", "Holding 4f in the core leaves false steps in formation energy from one lanthanide to the next. The energy above the hull mostly cancels these steps. A frozen 4f shell overstates the lanthanides' contraction. In our r²SCAN tests against measured cells, insulators' volumes were typically 2% too large with Pr or Nd and 1 to 2% too small with Dy to Tm, against 0.5% too large with Y, La or Lu.", "Its values with spin–orbit coupling are our DFT code's without it, plus the changes that VASP finds in r²SCAN, since our DFT code can't add it with our PAW files that hold 4f electrons in the core."], "structure": {"cell": {"a": 4.036, "c": 5.092}, "sites": [["Pr", "1a", 0, 0, 0], ["Pt", "1b", 0.5, 0.5, 0.116], ["Pt", "2c", 0.5, 0, 0.5165], ["B", "1b", 0.5, 0.5, 0.7028]], "relaxed_in": "r²SCAN", "before_relaxation": {"source": "a measured one from the Crystallography Open Database", "space_group": "P4mm", "cell": {"a": 3.995, "c": 5.061}, "sites": [["Pr", "1a", 0, 0, 0], ["Pt", "1b", 0.5, 0.5, 0.1076], ["Pt", "2c", 0.5, 0, 0.5], ["B", "1b", 0.5, 0.5, 0.665]]}}, "values": {"formation_energy_eV_per_atom": -0.939, "energy_above_hull_meV_per_atom": 0, "band_gap_eV": 0.0, "states_at_fermi_level_per_eV_per_atom": 0.12, "unenhanced_sommerfeld_coefficient_mJ_per_K2_per_mol_of_atoms": 0.28, "density_g_per_cm3": 14.75, "volume_Å3_per_atom": 16.59, "magnetic_order_without_4f_moments": "none", "formation_energy_with_spin_orbit_eV_per_atom": -0.901, "band_gap_with_spin_orbit_eV": 0.0, "states_at_fermi_level_with_spin_orbit_per_eV_per_atom": 0.12, "dimensions_of_bonding": 3, "is_polar": true, "nearest_neighbours_Å": {"Pt–B": 2.1, "Pr–Pt": 2.91}, "neighbours": {"Pr": "12 Pt (4 at 2.91, 4 at 3.18 and 4 at 3.32 Å) and 4 B at 3.23 Å", "Pt1": "1 B at 2.10 Å, 4 Pt at 2.87 Å and 4 Pr at 2.91 Å", "Pt2": "2 B at 2.23 Å (130° apart), 6 Pt (4 at 2.85 and 2 at 2.87 Å) and 4 Pr (2 at 3.18 and 2 at 3.32 Å)", "B": "5 Pt (1 at 2.10 and 4 at 2.23 Å) and 4 Pr at 3.23 Å"}, "lowest_mixture_of_other_formulas": [{"formula": "PrPt4B", "space_group": "P6/mmm", "share_of_atoms": 0.6, "formation_energy_eV_per_atom": -0.847, "structure_is_from": "the Materials Project"}, {"formula": "PrPt2B", "space_group": "P6_222", "share_of_atoms": 0.4, "formation_energy_eV_per_atom": -0.998, "structure_is_from": "the Materials Project"}], "energy_above_that_mixture_meV_per_atom": -31}, "measured": ["Measured at an unlisted temperature: a = 3.995 Å and c = 5.061 Å (Sologub et al., Journal of Alloys and Compounds, 2003; COD 1511302). The relaxed volume is 2.7% larger. In the measured cell, the relaxed fractional coordinates put every atom within 0.12 Å of its measured place. One Pt atom's nearest B in the measured crystal lies at 2.24 Å, and in the relaxed one those two lie 2.10 Å apart. Either the calculation or the measurement may be at fault, since published coordinates are often much less sure than the cell.", "Measured: volume 16.15 Å³/atom (diffraction)."], "notes_on_the_results": {"notes": ["The relaxed crystal is itself among the listed phases, one from the Materials Project, and the Materials Project or the COD lists a sample in its space group.", "No lower state came from starting with parallel spins."]}, "run_times": {"relaxation_and_ground_state": ["Our DFT code, r²SCAN single point, 5 runs (5 atoms): from 8 s (96 k-points, spin-polarised) to 14 s (1,008 k-points) on 4 vCPUs (AMD EPYC), summing to 49 s.", "Our DFT code, r²SCAN relaxation (5 atoms, 490 k-points, 4 steps): 13 s on 4 vCPUs (AMD EPYC).", "Our DFT code, r²SCAN single point with band energies (5 atoms, 490 k-points, bands at 238 k-points): 13 s on 4 vCPUs (AMD EPYC)."]}}